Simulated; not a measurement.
{"formula": "Ba2CrTiO6", "space_group": "I4/mmm", "property": "electric field gradients and quadrupole couplings", "method": {"name": "r²SCAN+U (U = 1 eV on Cr and 1.4 eV on Ti)", "program": "dft", "known_error": "In our tests on 74 crystals, none a known magnet or with a U, 83 quadrupole couplings lay typically 10% from the measured ones, but small ones can be far off, and in four salts with nearly degenerate d orbitals Fe's Mössbauer splittings were mostly 1.6 to 3 times too large."}, "notes": ["The gradients are for atoms at rest. Vzz is the tensor's principal value of largest size. A coupling is the size of eQVzz/h, for the isotope's tabulated quadrupole moment Q (Stone, IAEA, INDC(NDS)-0833, 2021). A site's number counts its element's sites in the structure's order.", "The gradients are those of the magnetic state, whose order, uneven filling of the orbitals or slight distortion can give a site a gradient or an asymmetry that the structure's symmetry forbids. Where it makes a site's atoms differ, the largest is given. An NQR line leaves out the hyperfine field of that order, which would split it.", "The remaining notes are on the crystal's structure and ground state.", "r²SCAN+U can choose the wrong magnetic order, or give one to a crystal that really has none.", "With a U, an order of the d orbitals can distort a crystal far more than it really does."], "caution": "The crystal's structure or ground state is in some doubt; see the notes after the results.", "structure": {"cell": {"a": 5.572, "c": 8.002}, "sites": [["Ba", "4d", 0, 0.5, 0.25], ["Cr", "2a", 0, 0, 0], ["Ti", "2b", 0, 0, 0.5], ["O", "4e", 0, 0, 0.2544], ["O", "8h", 0.2444, 0.2444, 0]], "relaxed_in": "r²SCAN+U (U = 1 eV on Cr and 1.4 eV on Ti)", "starting_structure": "a calculated one from the Alexandria database"}, "values": {"sites": {"Ba": {"Vzz_1e21_V_per_m2": 3.0, "asymmetry": 0.0, "isotope": "137Ba", "quadrupole_coupling_size_MHz": 17.1, "highest_NQR_line_MHz": 8.56}, "Cr": {"Vzz_1e21_V_per_m2": -6.64, "asymmetry": 0.0, "isotope": "53Cr", "quadrupole_coupling_size_MHz": 24.1, "highest_NQR_line_MHz": 12.0}, "Ti": {"Vzz_1e21_V_per_m2": -3.35, "asymmetry": 0.0, "isotope": "49Ti", "quadrupole_coupling_size_MHz": 20.0, "highest_NQR_line_MHz": 4.28}, "O1": {"Vzz_1e21_V_per_m2": 6.27, "asymmetry": 0.0, "Vzz_axis": "along c (along its bonds to Cr and Ti)", "isotope": "17O", "quadrupole_coupling_size_MHz": 3.88, "highest_NQR_line_MHz": 1.16}, "O2": {"Vzz_1e21_V_per_m2": 5.78, "asymmetry": 0.8, "Vzz_axis": "at right angles to c (along its bonds to Cr and Ti)", "isotope": "17O", "quadrupole_coupling_size_MHz": 3.58, "highest_NQR_line_MHz": 0.978}}}, "ground_state": {"method": "r²SCAN+U", "program": "dft", "energy_above_hull_meV_per_atom": 63, "magnetic_order": "antiferromagnetic"}, "notes_on_the_results": {"notes": ["By Löwdin's projections, O1's p orbital along the axis of Vzz holds 1.57 electrons, and the two across it 1.70 each on average; O2's p orbital along the axis of Vzz holds 1.57 electrons, and the two across it 1.68 each on average. These counts move charge from anions to cations, so they compare only between sites with like neighbours, and to about 0.03 electron. In our tests an imbalance of under 0.2 electron followed the gradient poorly.", "The remaining notes are on the crystal's structure and ground state.", "The crystal's structure is within 0.1 Å of space group Fm-3m.", "The crystal's relaxation began in space group Fm-3m with 10 atoms in the primitive cell, and didn't keep that symmetry.", "Against the structure on which the magnetic orders were first compared, the lowest one's relaxation strains the crystal by up to 1.1% and shifts atoms by up to 0.05 Å.", "The electrons with a U may settle in several states, and this is the lowest that a search found in this cell.", "In our tests on oxides of tetravalent or pentavalent Cr, so narrow a gap in r²SCAN with a U was typically a quarter of HSE06's. So it may be several times too narrow, though the only one that we could set against measurement was too wide."]}, "run_times": {"this_property": ["r²SCAN+U single point with electric field gradients, 2 runs (20 atoms, spin-polarised): 2.4 min (768 k-points) and 3.1 min (360 k-points) on 16 vCPUs (Intel Xeon).", "r²SCAN+U single point (20 atoms, 392 k-points, spin-polarised): 1.8 min on 16 vCPUs (Intel Xeon).", "Together these used 1.9 vCPU-hours."]}}